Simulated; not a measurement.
{"formula": "LiBa2IO6", "space_group": "Fm-3m", "property": "band gap", "method": {"name": "HSE06, without phonons or spin–orbit coupling, but for the values that name the coupling", "program": "dft", "known_error": "In our tests on crystals other than halides to which it gave 4 to 6 eV, HSE06 missed 14 measured band gaps by 0.4 eV on average, nearly always too narrow, and 28 edges of absorption by as much, either way."}, "notes": ["The change that spin–orbit coupling makes to the gap is from HSE06 made self-consistent with it."], "structure": {"cell": {"a": 8.199}, "sites": [["Li", "4a", 0, 0, 0], ["Ba", "8c", 0.25, 0.25, 0.25], ["I", "4b", 0.5, 0.5, 0.5], ["O", "24e", 0.2696, 0, 0]], "relaxed_in": "r²SCAN", "starting_structure": "a calculated one from the Materials Project"}, "values": {"band_gap_eV": 4.21, "gap_type": "direct", "valence_top_at": "Γ", "conduction_bottom_at": "Γ", "least_direct_gap_eV": 4.21, "band_gap_with_spin_orbit_eV": 4.21, "least_direct_gap_with_spin_orbit_eV": 4.21}, "ground_state": {"method": "r²SCAN", "program": "dft", "energy_above_hull_meV_per_atom": 0, "band_gap_eV": 3.07, "band_gap_with_spin_orbit_eV": 3.07, "magnetic_order": "none"}, "run_times": {"this_property": ["HSE06 single point, 2 runs (10 atoms): 5 s (3×3×3 k-mesh) and 8 s (4×4×4 k-mesh) on 16 vCPUs.", "HSE06+SOC single point (10 atoms, 3×3×3 k-mesh): 12 s on 16 vCPUs (AMD EPYC).", "Together these used 6.7 vCPU-minutes."]}}